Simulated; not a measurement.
{"title": "ClF₃ breaking its Cl–F bond, on bare RuO₂(110)", "sort": "an etchant's dissociation", "process": "chemical etching, by neutral molecules or atoms in a vacuum, with no ions, light or solvent", "equation": "the surface + ClF₃(g) → ClF (near the surface, with no covalent bond to it) + 2 F (each on 1 Ru)", "notation": "A star marks an atom that is bound to the rest of the solid, a dot a dangling bond, and (g) one molecule or atom in the gas.", "surface": "bare RuO₂(110).", "molecules": ["ClF₃, chlorine trifluoride"], "series": [{"series": "A molecule breaks one of its bonds on a bare surface (the surface: bare RuO₂(110))", "what_changes": "the etchant", "here": "ClF₃"}, {"series": "A molecule breaks one of its bonds on a bare surface (the etchant: ClF₃)", "what_changes": "the surface and its site", "here": "bare RuO₂(110)"}], "method": {"slab": "The slab was cut from the bulk crystal, with 3 trilayers. The lowest is held at the bulk's places. For this record DFT relaxed all but the 36 held atoms of the slab's 108 (Ru₃₆O₇₂), in a periodic cell of 11.25 by 11.25 Å at 112° (1.18 nm²) that is 25 Å high.", "dft": "Plane-wave PAW DFT, with a cutoff of 570 eV (around which the plane waves fade out), a 3×3 mesh of k-points centred on Γ, Gaussian smearing of 0.2 eV and a dipole correction. Each gas is one molecule in a box, at the same cutoff. Structures were converged on r²SCAN+rVV10's own forces, to 0.03 eV/Å unless a doubt says otherwise, by our optimiser, in which a learned potential only chooses the next point. Each energy is then a single point with a search for lower electronic states, magnetic ones included. That search keeps the metal's magnetic order.", "search": "Paths were searched with the potential PET-MAD (PET-MAD-S 1.6, learned from r²SCAN without spin), with D3(BJ) added. From 6 choices of reacting atoms it relaxed 80 poses with the bonds half made, tried to climb from 16 of them to saddles, and drove the bonds from 10 other starts, and found 10 paths, repeats included. The choices were of these sorts: with only F drawn to Ru; with F drawn to Ru and Cl to O; with F drawn to Ru and Cl to Ru. One of the lowest paths was then tried in DFT. A lower path, or another reaction altogether, may exist. Any barrier between the gas and the path's start wasn't searched for in DFT. Beside those counts, a second search from 40 new starts, with another learned potential, offered DFT no further path. The lowest product was sought from poses of the whole gas, and then by 1096 relaxations in another learned potential, with the fragments set down at random sites or as in like cases' products. DFT relaxed 9 of the forms that those searches gave. The times that are listed leave out those searches' runs on the potentials.", "zero_point_terms": "They are harmonic, from the vibrations of 10 atoms at and around the reacting bonds, with all the others held.", "warnings": "The optimiser's points go through the program's interface for dynamics, which can warn of a trajectory's energy whenever the search jumps to an unrelated structure. A real change of electronic state at a given structure shows against its single point, and is then listed as a doubt."}, "known_errors": ["This sort of step hasn't been checked against measurements. Where 17 saddles from the same search were set against experiments, mostly for small molecules on silicon and metals, r²SCAN+rVV10's energy from the gas was off by 0.38 eV on average (70% of their mean size), and too low in 16. In a related check of 14 measured bonds of H, O, Cl and I atoms to metals, r²SCAN+rVV10 overbound by a mean 12% (28% in the four with a halogen), where RPBE erred by 5%.", "In a random 44 steps with a whole barrier, a harder search from another seed moved that by a mean 0.04 eV (3%), and lowered no highest saddle by over 0.05 eV, but in two it found only a barrier 0.3 or 0.5 eV (5 or 48%) higher. Of eight with a partial or stray path, it lowered one by 1.05 eV (75% of those barriers' mean). Of 11 with no barrier, it gave a saddle in one. ", "Energies are electronic ones, extrapolated to no smearing, with no zero-point, thermal or entropy terms and no spin–orbit coupling. They hold for this slab and coverage, and the slab's size wasn't varied for this case."], "doubts": ["Some of these results are doubtful; see the notes after them."], "reacting_bonds": {"mechanism_searched": "One Cl–F bond parts. The halves were drawn towards open atoms of the surface, but are free to end anywhere, or to part further.", "site_and_mechanism": "with only F drawn to Ru", "bonds_to_break": ["F111–Cl109"], "pairs_that_the_search_drew_together": ["Ru79–F111"]}, "outcome": "No barrier was found along this path. DFT followed it downhill to the reacted state. It starts 0.26 eV below the reactants apart, with the gas's nearest atom 3.2 Å from one of the surface's. The lowest product found with the same fragments as the path's end is ClF (on 1 Ru) + 2 F (each on 1 Ru). DFT also met a lower product, in which more of the gas's bonds have parted, for a reaction energy of -8.32 eV in r²SCAN+rVV10. A separate search gave no usable product with just one of the gas's bonds parted.", "values": [{"quantity": "barrier from the path's start to its end", "definition": "No saddle was found, in r²SCAN+rVV10. The other methods didn't test that.", "eV": {"r²SCAN+rVV10": 0.0}}, {"quantity": "reaction energy", "definition": "The energy of the path's end less that of the reactants apart. It's negative where the step releases energy. The product is the minimum in which this path ends, and may not be the lowest.", "eV": {"r²SCAN+rVV10": -4.69, "rev-vdW-DF2": -4.29, "RPBE": -3.56}, "zero_point_term_to_add_eV": {"r²SCAN+rVV10": 0.02}}, {"quantity": "reaction energy to the lowest product found", "definition": "The energy of splitting into the same fragments, to the lowest product found, which DFT met as it tried other paths and adsorbed forms, and relaxed again. No path to that product was calculated. This case's series take this value. In it Cl109 is bonded to F110 and Ru81; F111 is bonded to Ru79; F112 is bonded to Ru84.", "eV": {"r²SCAN+rVV10": -5.5, "rev-vdW-DF2": -5.09, "RPBE": -3.93}}], "notes": ["In rev-vdW-DF2 the atoms' moments differ much from r²SCAN+rVV10's in the surface before the step and the path's end.", "In RPBE the atoms' moments differ much from r²SCAN+rVV10's in the surface before the step and the path's end."], "states": {"about": "All of these are r²SCAN+rVV10's, unless a key names another method. An atom's number is its place in the cell, and a bonded neighbour is any atom within about 1.3 times the sum of the covalent radii, which at a saddle can be a mere contact. Energies count from the surface before the step, with any arriving gas far away. Atoms' moments are Hirshfeld's. Where a molecule has no bound empty level, its LUMO is a state of its box. A d band's centre is taken from 10 eV below the Fermi level to 5 eV above. The dipole is the whole cell's, and is positive where its positive end is on top.", "in_order": [{"state": "the surface before the step", "is": "a minimum", "bonded_neighbours_Å": {"Ru79": "O67 1.85, O101 1.97, O93 1.97, O100 1.97, O91 1.97"}, "bader_charges_e": {"Ru79": 1.74}, "moments_muB": {"cell": 10.12, "Ru79": -0.88}, "work_function_eV": 5.67, "d_band_centres_from_the_fermi_level_eV": {"Ru79": -1.42}, "cell's_moment_by_method_muB": {"r²SCAN+rVV10": 10.1, "rev-vdW-DF2": 6.4, "RPBE": 7.6}, "dipole_e_Å": 0.07}, {"state": "the arriving gas", "is": "a molecule of ClF₃", "lengths_Å": {"F111–Cl109": 1.61}, "bonded_neighbours_Å": {"Cl109": "F111 1.61, F110 1.71, F112 1.71", "F111": "Cl109 1.61"}, "bader_charges_e": {"Cl109": 1.31, "F111": -0.37}, "homo_lumo_gap_eV": {"r²SCAN+rVV10": 3.45}}, {"state": "the path's start", "is": "no minimum, but the point from which DFT's free relaxation began, as the potential's search placed it", "energy_eV": -0.26, "lengths_Å": {"F111–Cl109": 1.65, "Ru79–F111": 3.34}}, {"state": "the path's end", "is": "a minimum", "energy_eV": -4.69, "lengths_Å": {"F111–Cl109": 3.19, "Ru79–F111": 1.86}, "bonded_neighbours_Å": {"Ru79": "F111 1.86, O67 1.94, O101 1.98, O91 1.98, O93 1.99, O100 1.99", "Cl109": "F112 1.65", "F111": "Ru79 1.86"}, "bader_charges_e": {"Ru79": 2.0, "Cl109": 0.42, "F111": -0.55, "sum over the atoms from the gas": -1.13}, "moments_muB": {"cell": 9.31, "Ru79": -1.2, "Cl109": 0.0, "F111": -0.17}, "work_function_eV": 6.95, "dipole_e_Å": -0.76, "other_bonds_since_the_reactants": "Ru80–F110 formed, and Cl109–F110 parted"}]}, "structures": {"about": "Positions in Å of the reacting groups and the atoms that hold them, with the vacuum along +z. The minima and saddles are r²SCAN+rVV10's. The slab is periodic in its plane, so two bonded atoms may be printed a cell apart.", "the path's start": "O67 7.88 6.10 11.58; Ru79 7.88 6.09 13.44; Ru80 10.45 4.35 13.44; O91 9.84 6.22 13.62; O93 7.28 7.96 13.62; O100 5.92 5.97 13.62; O101 8.49 4.23 13.62; Cl109 8.73 5.69 18.02; F110 9.87 4.67 17.23; F111 7.74 5.49 16.72; F112 7.52 6.69 18.71", "the path's end": "O67 7.88 6.10 11.61; Ru79 7.88 6.09 13.55; Ru80 10.45 4.35 13.54; O91 9.86 6.24 13.56; O93 7.26 7.98 13.58; O100 5.90 5.97 13.56; O101 8.48 4.21 13.54; Cl109 10.52 6.06 17.14; F110 10.45 4.32 15.43; F111 7.84 6.08 15.41; F112 10.63 7.26 18.26"}, "notes_on_the_results": {"doubts": ["This slab's lowest state is magnetic in r²SCAN+rVV10, and more weakly so in RPBE, which wasn't checked against a measurement.", "By the path's end, Cl109–F110 parted too. The search didn't ask for that, and the energies include it."]}, "run_times": ["search for the step's paths with the learned potential PET-MAD and D3(BJ) (112 atoms): 707 s on 16 vCPUs (Intel Xeon).", "starts for a second search with the learned potential PET-MAD and D3(BJ) (112 atoms): 328 s on 8 vCPUs (AMD EPYC).", "searches for saddles and their ends with a learned potential, and not DFT (112 atoms): 44 s on one shared H100.", "r²SCAN+rVV10 relaxation, with the learned potential PET-MAD choosing the steps, 12 runs (108 to 112 atoms): 901 to 4,390 s each on 32 vCPUs (AMD EPYC, AMD EPYC 9755, Intel Xeon, Intel Xeon 6975P-C).", "r²SCAN+rVV10 single point, with a search for lower electronic states, 14 runs (108 to 112 atoms): 579 to 1,415 s each on 32 vCPUs (AMD EPYC, AMD EPYC 9755, Intel Xeon, Intel Xeon 6975P-C).", "r²SCAN+rVV10 relaxation of a molecule in the DFT code, with the learned potential PET-MAD choosing the steps (4 atoms): 16 s on 8 vCPUs (AMD EPYC).", "r²SCAN+rVV10 single point of a molecule in the DFT code, with a search for lower electronic states (4 atoms): 16 s on 8 vCPUs (AMD EPYC).", "r²SCAN+rVV10 search for saddles and their ends in the DFT code, with the learned potential PET-MAD choosing the steps (112 atoms): 1,790 s on 32 vCPUs (AMD EPYC).", "rev-vdW-DF2 single point, with a search for lower electronic states, 3 runs (108 to 112 atoms): 354 to 597 s each on 32 vCPUs (AMD EPYC, AMD EPYC 9755).", "RPBE single point, with a search for lower electronic states, 3 runs (108 to 112 atoms): 225 to 469 s each on 32 vCPUs (AMD EPYC, Intel Xeon, Intel Xeon 6975P-C).", "rev-vdW-DF2 single point of a molecule in the DFT code, with a search for lower electronic states (4 atoms): 15 s on 8 vCPUs (AMD EPYC).", "RPBE single point of a molecule in the DFT code, with a search for lower electronic states (4 atoms): 6 s on 8 vCPUs (AMD EPYC).", "r²SCAN+rVV10 force constants by finite differences in the DFT code, 2 runs (108 to 112 atoms): 2,368 to 5,167 s each on 32 vCPUs (AMD EPYC, Intel Xeon).", "r²SCAN+rVV10 force constants by finite differences in the DFT code (4 atoms): 137 s on 8 vCPUs (Intel Xeon)."]}